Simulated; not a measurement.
{"property": "hyperfine couplings of a paramagnetic defect, as ESR and ENDOR would see them", "host": "wurtzite GaN", "formula": "GaN", "defect": "P on a site of N next to an interstitial N", "symbol": "P_N–N_i", "charge": 0, "spin_S": "1/2", "method": "Every coupling is calculated by DFT, and not measured, in the plane-wave PAW program VASP 6.6.1 (a patched build), with the tensors as in Szász, Hornos, Marsman and Gali (Phys. Rev. B 88, 075202). Each is under its method's name: the screened hybrid HSE06; DD-PBE0, an unscreened hybrid with a share of 1/ε∞ = 0.184 of exact exchange (with ε∞ from r²SCAN in our DFT code); the meta-GGA r²SCAN; or the GGA PBEsol. With less exact exchange a trapped carrier tends to spread further. The cell has 156 sites, on r²SCAN's lattice from our DFT code, with one mean-value k-point, a cutoff of 405 eV and the PAW files Ga_d_GW, N and P_GW. The starting structure and the spin came from an earlier search over sites, shapes and spins, in r²SCAN and HSE06 in our DFT code. Further HSE06 relaxations in that program led to a lower state, which is the one used here. HSE06 relaxed it at that spin, aiming at forces under 0.05 eV/Å. Each method was then made self-consistent at that one structure and spin, from HSE06's orbitals. To show the one k-point's error, which is probably smaller in the hybrids, PBEsol was also run on a 2×2×2 Monkhorst–Pack mesh. The contact term includes VASP's perturbative term for the core's polarisation at N, which VASP finds with a GGA's potential in every method. It leaves out the frozen core's polarisation at Ga and P. The calculation is scalar-relativistic, with no spin–orbit coupling, and so has no g shift and no orbital term. It has no vibrations either. Nuclear spins, moments and abundances are from EasySpin's table, after Stone (IAEA INDC(NDS)-0658 and 0650).", "lab_check": "For nuclei other than transition-metal guests' own, the method passed its check against 73 measured couplings of 45 centres: HSE06's median error in a coupling's size was 7%, with 65 within 30%. DD-PBE0's was 7%, r²SCAN's 10% and PBEsol's 19%. HSE06's median error in 16 measured quadrupole couplings' sizes was 8%, and 58 of 71 centres had the point group of their source's model. Signs weren't checked, and many of the measured values were read from abstracts or from others' tables. Another 8 measured centres have no finished calculation.", "known_error": "In tests in HSE06 on a few centres, the largest coupling of the atom with the most spin changed by up to 7% in a cell twice as large (5 centres, in SiC, AlN, Si₃N₄ and HfO₂), by up to 3% with a higher cutoff and finer grids (9 centres), and by under 1% when relaxed further (10). In the first two of those tests, weaker couplings changed by up to 11% and 6%. All of those were at the Γ point. For five more centres in smaller cells of InGaZnO₄, In₂O₃ and ZnO, three of them at a mean-value point, the higher cutoff and finer grids changed none by over 4%. In narrower gaps the spin reaches further, and the errors are larger: for Se⁺ in Si, in PBEsol, 512 sites on a mesh changed the nearest Si's coupling by about 20%, and a weaker one by over a factor of two. Each PAW file was tested on a few small radicals or free ions, against all-electron X2C in PySCF in the same functional, with the coupling's operator by our own code. Each isotope below has VASP's error in a for the worst test with s-like spin, and for the worst with pure p or d spin, whose a comes from polarisation alone, where there was such a test. Those errors are percentages of the all-electron HSE06 value, and a positive one lies on the side away from zero. With p or d spin, much of r²SCAN's and PBEsol's difference from HSE06 in a is this error in the core's treatment, so b and the atoms' spins compare the functionals more fairly. The field gradients weren't tested in that way. Quadrupole couplings of B, Zn, Ga, Ge and In may be somewhat off. Searching 61 defects again, with three times the random moves, found a lower state at 7 of their 183 stable charges (4%).", "definitions": "Couplings are for H = S·A·I, with the state's whole spin S, and include the sign of the isotope's magnetic moment. The isotropic part a is the contact term. The axial part b is half of the dipolar principal value of largest size, so an axial tensor has a + 2b along its axis and a − b across it. At g = 2, 28.0 MHz splits a line by 1 mT. Vzz is the electric field gradient's principal value of largest size, and η is |Vxx − Vyy|/|Vzz|. In the methods other than HSE06, b and Vzz are from the principal values whose axes lie nearest to HSE06's. An atom's spin is the net spin, in electrons, of all the space that is nearer to it than to any other atom, so a vacancy's is shared among its neighbours. The parts by angular momentum are those within its PAW sphere, which misses much of a diffuse orbital and can take in some of a neighbour's. Places are in Å from the defect's middle. They and the axes are in the Cartesian frame of the primitive cell below. A small v is a vacancy.", "notes": ["The two parts aren't bonded to each other, but lie on opposite sides of one Ga."], "structure_in_HSE06": {"in_words": "One P lies on a 4-fold site of N, with 4 Ga at 2.21 to 2.31 Å. One N lies 0.76 Å from a 4-fold site of N, with 1 N at 1.34 Å and 3 Ga at 1.93 to 2.10 Å. Those two atoms are 4.39 Å apart. Of the host's other atoms, these have drawn apart: N–Ga from 1.95 to 2.66 Å and N–Ga from 1.95 to 2.65 Å.", "atoms_as_element_x_y_z_spin": ["P 0.03 -0.02 3.23 0.00", "N 0.40 -0.23 -1.14 0.20", "N -0.43 0.25 -2.08 0.62", "Ga 1.92 0.96 -1.07 0.03", "Ga 0.12 -2.14 -1.07 0.03", "Ga 0.05 -0.03 0.92 0.00", "Ga -1.73 0.99 4.11 0.00", "Ga 1.79 0.99 4.10 0.00", "Ga 0.02 -2.06 4.11 0.00", "Ga -1.88 1.08 -1.19 0.00", "N 1.78 0.97 0.83 0.02", "N 0.04 -2.03 0.82 0.02"]}, "spin_on_all_atoms_by_element": {"HSE06": {"Ga": 0.07, "N": 0.93, "P": 0.0}, "DD-PBE0": {"Ga": 0.07, "N": 0.93, "P": 0.0}, "r²SCAN": {"Ga": 0.07, "N": 0.93, "P": 0.0}, "PBEsol": {"Ga": 0.09, "N": 0.91, "P": 0.0}, "PBEsol on the mesh": {"Ga": 0.09, "N": 0.91, "P": 0.0}}, "isotopes": {"¹⁴N": {"I": "1", "γ/2π_MHz/T": 3.078, "Q_barn": 0.02044, "natural_abundance_percent": 99.632, "tests_on_radicals": {"with s-like spin": {"all_electron_a_in_HSE06_MHz": 127, "VASP's_error_percent": {"HSE06": 2, "r²SCAN": 13, "PBEsol": 5}}, "with pure p spin": {"all_electron_a_in_HSE06_MHz": 26.2, "VASP's_error_percent": {"HSE06": 6, "r²SCAN": 67, "PBEsol": 22}}, "VASP's_error_in_b_in_HSE06_percent": 3}}, "³¹P": {"I": "1/2", "γ/2π_MHz/T": 17.251, "natural_abundance_percent": 100.0, "tests_on_radicals": {"with s-like spin": {"all_electron_a_in_HSE06_MHz": 1159, "VASP's_error_percent": {"HSE06": 2, "r²SCAN": -4, "PBEsol": 3}}, "with pure p spin": {"all_electron_a_in_HSE06_MHz": 131, "VASP's_error_percent": {"HSE06": 14, "r²SCAN": -21, "PBEsol": 31}}, "VASP's_error_in_b_in_HSE06_percent": -1}}, "⁶⁹Ga": {"I": "3/2", "γ/2π_MHz/T": 10.248, "Q_barn": 0.171, "natural_abundance_percent": 60.108, "tests_on_radicals": {"with s-like spin": {"all_electron_a_in_HSE06_MHz": 1783, "VASP's_error_percent": {"HSE06": -1, "r²SCAN": -3, "PBEsol": 0}}, "with pure p spin": {"all_electron_a_in_HSE06_MHz": -310, "VASP's_error_percent": {"HSE06": 22, "r²SCAN": 31, "PBEsol": 5}}, "VASP's_error_in_b_in_HSE06_percent": -2}}}, "about_the_shells": "No symmetry was imposed on the runs. The approximate point group has those of the crystal's operations that keep the nearby atoms within 0.07 Å (0.2 Å in a flexible network, if its bonds match), and the main spins and their couplings within 15%, in HSE06 or on a mesh if one was run. Spins and tensors are averaged over it, since the supercell and its k-point often have less symmetry than the defect. Where they split like nuclei by more than that, the group found is too low. A shell is the nuclei of one element that lie about as far from the defect's middle and whose principal values match within about 5% of the largest, by symmetry or by chance. Its values are their mean, and its place, neighbours and axis are those of one of them. Only the defect's own atoms, those with the most spin and the most strongly coupled are given, and none that lies nearly as close to the defect's image in the next cell. The values are for one frozen structure, whose spin can be gathered on fewer atoms than ESR finds. A real centre that hops or tunnels between like distortions shows their average, and one on another of the host's sites may differ.", "approximate_point_group": "Cs", "shells": [{"nucleus": "¹⁴N", "count": 1, "role": "the defect's own and the one with the most spin in HSE06", "place_Å": "-0.43 0.25 -2.08", "neighbours": "1 N at 1.34 Å and 2 Ga at 1.89 to 1.90 Å", "spin_on_each_atom": {"HSE06": 0.623, "DD-PBE0": 0.608, "r²SCAN": 0.609, "PBEsol": 0.552, "PBEsol on the mesh": 0.552}, "spin_in_its_sphere_in_HSE06": {"s": 0.017, "p": 0.415}, "isotropic_a_MHz": {"HSE06": 26.5, "DD-PBE0": 23.2, "r²SCAN": 43.5, "PBEsol": 15.5, "PBEsol on the mesh": 15.3}, "core's_part_of_a_in_HSE06_MHz": -32.4, "axial_b_MHz": {"HSE06": 32.4, "DD-PBE0": 31.6, "r²SCAN": 32.2, "PBEsol": 28.1, "PBEsol on the mesh": 28.1}, "principal_values_in_HSE06_MHz": [91.2, -6.59, -5.19], "axis_of_b_in_HSE06": "0.50 0.87 0.00", "quadrupole_coupling_eQVzz/h_MHz": {"HSE06": -3.22, "DD-PBE0": -3.12, "r²SCAN": -3.14, "PBEsol": -2.71, "PBEsol on the mesh": -2.71}, "η_in_HSE06": 0.3}, {"nucleus": "¹⁴N", "count": 1, "role": "the defect's own", "place_Å": "0.40 -0.23 -1.14", "from_the_nearest_atom_with_the_most_spin_Å": 1.34, "neighbours": "1 N at 1.34 Å and 3 Ga at 1.93 to 2.10 Å", "spin_on_each_atom": {"HSE06": 0.204, "DD-PBE0": 0.206, "r²SCAN": 0.202, "PBEsol": 0.207, "PBEsol on the mesh": 0.208}, "spin_in_its_sphere_in_HSE06": {"s": 0.004, "p": 0.14}, "isotropic_a_MHz": {"HSE06": 3.71, "DD-PBE0": 3.23, "r²SCAN": 12.2, "PBEsol": 2.95, "PBEsol on the mesh": 2.95}, "core's_part_of_a_in_HSE06_MHz": -11.4, "axial_b_MHz": {"HSE06": 12.2, "DD-PBE0": 12.2, "r²SCAN": 12.1, "PBEsol": 11.8, "PBEsol on the mesh": 11.8}, "principal_values_in_HSE06_MHz": [28.1, -8.72, -8.29], "axis_of_b_in_HSE06": "0.50 0.87 0.00", "quadrupole_coupling_eQVzz/h_MHz": {"HSE06": -4.42, "DD-PBE0": -4.39, "r²SCAN": -4.35, "PBEsol": -4.16, "PBEsol on the mesh": -4.15}, "η_in_HSE06": 0.42}, {"nucleus": "³¹P", "count": 1, "role": "the defect's own", "place_Å": "0.03 -0.02 3.23", "from_the_nearest_atom_with_the_most_spin_Å": 5.34, "neighbours": "4 Ga at 2.21 to 2.31 Å", "spin_on_each_atom": {"HSE06": 0.0, "DD-PBE0": 0.0, "r²SCAN": 0.0, "PBEsol": 0.0, "PBEsol on the mesh": 0.0}, "isotropic_a_MHz": {"HSE06": -0.78, "DD-PBE0": -0.67, "r²SCAN": -0.8, "PBEsol": -0.89, "PBEsol on the mesh": -1.04}, "axial_b_MHz": {"HSE06": 0.14, "DD-PBE0": 0.13, "r²SCAN": 0.12, "PBEsol": 0.11, "PBEsol on the mesh": 0.11}, "principal_values_in_HSE06_MHz": [-1.05, -0.78, -0.51]}, {"nucleus": "⁶⁹Ga", "count": 2, "place_Å": "1.92 0.96 -1.07", "from_the_nearest_atom_with_the_most_spin_Å": 2.66, "neighbours": "4 N at 1.90 to 1.93 Å", "spin_on_each_atom": {"HSE06": 0.028, "DD-PBE0": 0.029, "r²SCAN": 0.029, "PBEsol": 0.031, "PBEsol on the mesh": 0.031}, "spin_in_its_sphere_in_HSE06": {"s": 0.009, "p": 0.026, "d": 0.009}, "isotropic_a_MHz": {"HSE06": 150, "DD-PBE0": 152, "r²SCAN": 163, "PBEsol": 161, "PBEsol on the mesh": 159}, "axial_b_MHz": {"HSE06": 19.3, "DD-PBE0": 19.7, "r²SCAN": 19.4, "PBEsol": 20.4, "PBEsol on the mesh": 20.5}, "principal_values_in_HSE06_MHz": [189, 132, 131], "axis_of_b_in_HSE06": "0.82 0.55 0.16", "quadrupole_coupling_eQVzz/h_MHz": {"HSE06": 33.2, "DD-PBE0": 33.3, "r²SCAN": 32.5, "PBEsol": 33.0, "PBEsol on the mesh": 33.0}, "η_in_HSE06": 0.34}, {"nucleus": "⁶⁹Ga", "count": 1, "place_Å": "-0.03 0.02 -3.93", "from_the_nearest_atom_with_the_most_spin_Å": 1.9, "neighbours": "4 N at 1.90 to 1.93 Å", "spin_on_each_atom": {"HSE06": 0.004, "DD-PBE0": 0.005, "r²SCAN": 0.003, "PBEsol": 0.007, "PBEsol on the mesh": 0.007}, "spin_in_its_sphere_in_HSE06": {"s": -0.004, "p": -0.008, "d": 0.009}, "isotropic_a_MHz": {"HSE06": -71.0, "DD-PBE0": -66.7, "r²SCAN": -76.0, "PBEsol": -59.1, "PBEsol on the mesh": -58.9}, "axial_b_MHz": {"HSE06": -3.23, "DD-PBE0": -3.17, "r²SCAN": -3.5, "PBEsol": -3.39, "PBEsol on the mesh": -3.39}, "principal_values_in_HSE06_MHz": [-77.5, -70.4, -65.2], "axis_of_b_in_HSE06": "0.34 -0.20 0.92", "quadrupole_coupling_eQVzz/h_MHz": {"HSE06": 14.6, "DD-PBE0": 14.4, "r²SCAN": 14.0, "PBEsol": 13.4, "PBEsol on the mesh": 13.4}, "η_in_HSE06": 0.82}, {"nucleus": "⁶⁹Ga", "count": 1, "place_Å": "-1.88 1.08 -1.19", "from_the_nearest_atom_with_the_most_spin_Å": 1.89, "neighbours": "4 N at 1.89 to 1.91 Å", "spin_on_each_atom": {"HSE06": -0.004, "DD-PBE0": -0.003, "r²SCAN": -0.004, "PBEsol": -0.001, "PBEsol on the mesh": -0.001}, "spin_in_its_sphere_in_HSE06": {"s": -0.004, "p": -0.01, "d": 0.006}, "isotropic_a_MHz": {"HSE06": -71.1, "DD-PBE0": -66.9, "r²SCAN": -73.7, "PBEsol": -58.5, "PBEsol on the mesh": -58.3}, "axial_b_MHz": {"HSE06": -1.92, "DD-PBE0": -1.76, "r²SCAN": -2.29, "PBEsol": -1.63, "PBEsol on the mesh": -1.64}, "principal_values_in_HSE06_MHz": [-74.9, -70.1, -68.2], "axis_of_b_in_HSE06": "-0.64 0.37 0.68", "quadrupole_coupling_eQVzz/h_MHz": {"HSE06": 21.5, "DD-PBE0": 21.3, "r²SCAN": 21.2, "PBEsol": 20.4, "PBEsol on the mesh": 20.5}, "η_in_HSE06": 0.25}, {"nucleus": "⁶⁹Ga", "count": 1, "place_Å": "0.05 -0.03 0.92", "from_the_nearest_atom_with_the_most_spin_Å": 3.05, "neighbours": "4 N at 1.98 to 2.10 Å and 1 P at 2.31 Å", "spin_on_each_atom": {"HSE06": -0.003, "DD-PBE0": -0.003, "r²SCAN": -0.004, "PBEsol": -0.003, "PBEsol on the mesh": -0.003}, "spin_in_its_sphere_in_HSE06": {"s": -0.002, "p": -0.002}, "isotropic_a_MHz": {"HSE06": -28.2, "DD-PBE0": -28.1, "r²SCAN": -33.6, "PBEsol": -32.3, "PBEsol on the mesh": -31.9}, "axial_b_MHz": {"HSE06": -0.27, "DD-PBE0": -0.26, "r²SCAN": -0.45, "PBEsol": -0.38, "PBEsol on the mesh": -0.39}, "principal_values_in_HSE06_MHz": [-28.8, -28.2, -27.8], "axis_of_b_in_HSE06": "-0.39 0.23 0.89", "quadrupole_coupling_eQVzz/h_MHz": {"HSE06": -9.3, "DD-PBE0": -9.45, "r²SCAN": -10.1, "PBEsol": -10.0, "PBEsol on the mesh": -10.1}, "η_in_HSE06": 0.09}, {"nucleus": "⁶⁹Ga", "count": 2, "place_Å": "-3.18 3.73 -1.13", "from_the_nearest_atom_with_the_most_spin_Å": 4.54, "neighbours": "4 N at 1.92 to 1.95 Å", "spin_on_each_atom": {"HSE06": 0.002, "DD-PBE0": 0.002, "r²SCAN": 0.002, "PBEsol": 0.002, "PBEsol on the mesh": 0.002}, "spin_in_its_sphere_in_HSE06": {"p": 0.001}, "isotropic_a_MHz": {"HSE06": 7.12, "DD-PBE0": 7.87, "r²SCAN": 9.19, "PBEsol": 11.3, "PBEsol on the mesh": 11.2}, "axial_b_MHz": {"HSE06": 1.06, "DD-PBE0": 1.12, "r²SCAN": 1.25, "PBEsol": 1.38, "PBEsol on the mesh": 1.38}, "principal_values_in_HSE06_MHz": [9.24, 6.08, 6.04], "axis_of_b_in_HSE06": "0.83 -0.44 -0.35", "quadrupole_coupling_eQVzz/h_MHz": {"HSE06": 5.68, "DD-PBE0": 5.68, "r²SCAN": 5.62, "PBEsol": 5.64, "PBEsol on the mesh": 5.63}, "η_in_HSE06": 0.88}], "agreement_between_methods": {"about": "Each is against HSE06. The overlap is 1 − Σ|s − s′|/Σ(|s| + |s′|) over all atoms, and is 1 where their spins are the same. The counts and the mean are over the shells above that have a principal value of 5 MHz or more in HSE06, and the mean is of the changes' sizes, in the principal value whose axis lies nearest to that of HSE06's largest.", "DD-PBE0": {"overlap_of_the_atoms'_spins": 0.99, "shells_with_the_same_sign_of_a": "7 of 7", "same_strongest_shell": true, "mean_change_in_the_largest_principal_value_percent": 4}, "r²SCAN": {"overlap_of_the_atoms'_spins": 0.98, "shells_with_the_same_sign_of_a": "7 of 7", "same_strongest_shell": true, "mean_change_in_the_largest_principal_value_percent": 16}, "PBEsol": {"overlap_of_the_atoms'_spins": 0.93, "shells_with_the_same_sign_of_a": "7 of 7", "same_strongest_shell": true, "mean_change_in_the_largest_principal_value_percent": 19}}, "host_crystal": {"space_group": "P6_3mc", "primitive_cell_Å": ["3.1839 0.0000 0.0000", "-1.5920 2.7574 0.0000", "0.0000 0.0000 5.1846"], "supercell_matrix": [[3, -1, 1], [-2, -3, 2], [1, -2, -2]], "nearest_image_Å": 12.6}, "run_times": ["a rough start in PBEsol or PBEsol+U, an HSE06 relaxation, and the couplings in HSE06 and then in the three other methods, and in PBEsol on a mesh, in VASP (157 atoms): 14,113 s on 32 vCPUs (Intel Xeon)."]}